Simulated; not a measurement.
{"material": "amorphous SiO₂/largely crystalline HfO₂ with an oxide layer of Y, at 3.6×10¹⁴ cations/cm²", "family": "thinner and thicker dipole layers between amorphous silica and largely crystalline hafnia", "design": {"dopant": "Y", "codopant": null, "share": 50, "cations": 4}, "added_cations_1e14_per_cm2": {"Y": 3.63}, "method": "Learned potentials made this structure. NEP89 quenched the two films, and PET-MAD relaxed them, and then, with every mass set to 25 u, melted the middle of the stack at 5000 K, held it at 3200 K for 4.5 ps, cooled it to 1400 K in 9 ps and then to 100 K, and relaxed it. r²SCAN at 500 eV (PAW, Γ point, dipole correction) then relaxed it for up to 12 steps, towards 0.12 eV/Å. Atoms tagged 0 stayed where the potentials put them, and those tagged 2 moved as one body. The undoped stacks' and crystalline oxides' values were calculated beforehand in the DFT code, with the same PAW files. A threshold shift is the vacuum step of a blank, which is the same stack with a layer of HfO₂, less this stack's. The blank's layer has as many cations as this one. What HSE06 adds to the blank is taken from a blank with eight. No cell was tested for whether bonds still join the silica to the hafnia.", "check_against_measurements": "At this dose the method failed its check. With La, Al and Y, mean shifts from the blank were 0.165 V off, where predicting no shift gives 0.166, though the three came out in the measured order. From the stack with no layer, which wasn't the check's zero, they were 0.05 V off. The measured values were interpolated or scaled from other doses, and the other elements and quantities are unchecked at this one. Measured with Y alone, in other stacks: −0.14 V for 0.1 nm of its oxide, and −0.22 V for 0.7 nm (Zheng et al., IEEE Transactions on Electron Devices, 2022).", "limits": "There is no silicon channel, gate metal or fixed charge, and the layer was put at the interface by hand. The potentials have no explicit long-range electrostatics. PET-MAD's energies favour large dipoles more than r²SCAN's do, so it probably exaggerates differences between layers. The slab's free faces can set its gap. The melt's height is fixed by an assumed volume for each oxide, which the added thickness mostly repeats.", "note": "This is one small glass. Its step scatters from glass to glass by 0.6 to 1.2 V, depending on the layer, so only the mean of many is a prediction. A state's shares are as the DFT code divides it among the atoms, and another division would give other shares.", "zero_of_the_shifts": "The blank only adds HfO₂ to HfO₂, which should shift nothing, yet its vacuum step lies 0.21 ± 0.05 V from that of the stack with no layer, for an unknown cause. So the zero of these shifts is unsure by about that much, and those from the blank were mostly more negative than the measured ones. This layer's mean shift is negative from the blank and positive from the stack with no layer, so the calculation doesn't show which way it moves a threshold.", "threshold_shift_of_all_cells_V": {"mean": -0.165, "standard_error": 0.071, "cells": 128, "mean_from_the_stack_with_no_layer": 0.048}, "r2SCAN": {"vacuum_step_hafnia_less_silica_eV": 0.054, "slab_gap_eV": 3.536, "highest_filled_state_shares": {"O": 0.95, "Si": 0.0, "Hf": 0.05, "Y": 0.01}, "lowest_empty_state_shares": {"O": 0.59, "Si": 0.09, "Hf": 0.03, "Y": 0.28}, "threshold_shift_V": -1.445, "largest_force_left_eV_per_angstrom": 0.112, "dopants": {"Y": {"effective_coordination_number": 4.52, "oxygen_bond_angstrom": 2.21, "share_of_its_oxygens_on_Si": 0.35, "share_of_its_oxygens_on_Hf": 0.76}}, "Si_O_Si_bridges": 44, "oxygens_on_one_Si": 8, "O_O_bonds": 0}, "structure_from_the_learned_potentials": {"cell_angstrom": [10.5, 10.5, 28.0], "elements": "O O O O O O O O O O Si O O Si O Si O Si Si Si O O Si O Si Si O O O O O O O O O Si Si Si Si O O O O Si Si Si Si O O O O O O Si O Si Si Si O Si Si O O O Si O O O O O O O O O Hf O O Hf O O O O Hf Hf O Hf Hf O O O O O O O Hf Hf Hf O O O Hf O O O O Hf O O O O O Hf Hf O O O O Hf O O O Hf Hf O O Hf Hf O O O Hf O Hf O O Hf Hf O Hf O Hf O O O O O Y O Y Y Y O O O", "tags": "1111110101100110011011001100011111101000000011001010110101000101010000002122121222221111211211111221122111122212122222112121221122222111112122111111111111", "positions_angstrom": [[9.194, 5.504, 13.93], [3.822, 6.528, 13.007], [9.094, 9.934, 10.699], [1.095, 0.497, 10.179], [10.158, 5.176, 11.076], [7.233, 6.781, 15.14], [4.453, 9.65, 6.79], [8.5, 1.85, 11.649], [8.537, 1.467, 6.341], [8.304, 6.937, 10.476], [4.756, 5.635, 12.0], [7.376, 3.233, 5.028], [0.946, 4.693, 7.03], [3.741, 2.684, 12.406], [5.554, 0.12, 10.578], [6.876, 3.673, 8.952], [5.668, 2.308, 6.553], [5.431, 0.018, 12.192], [1.549, 2.063, 10.32], [7.638, 4.477, 6.069], [7.701, 4.506, 10.047], [6.957, 2.101, 9.411], [7.037, 1.801, 5.813], [3.736, 7.984, 8.849], [9.862, 2.032, 12.521], [10.25, 10.243, 9.572], [4.227, 7.091, 6.442], [0.634, 2.072, 6.622], [2.06, 8.692, 6.923], [8.003, 7.797, 12.827], [4.686, 4.031, 12.236], [4.239, 6.002, 10.508], [7.034, 10.357, 12.593], [0.567, 2.608, 11.552], [9.701, 7.745, 14.984], [10.15, 5.696, 7.054], [7.151, 7.223, 11.549], [1.544, 3.213, 7.359], [5.978, 0.838, 9.2], [6.539, 0.26, 5.436], [0.088, 8.867, 8.756], [5.784, 6.479, 8.419], [7.687, 3.846, 7.567], [4.573, 2.698, 7.679], [3.79, 8.118, 13.687], [4.93, 7.164, 9.609], [0.469, 8.68, 7.174], [9.09, 5.178, 5.928], [5.972, 7.946, 10.629], [5.279, 3.87, 8.594], [4.597, 9.232, 12.725], [10.352, 9.984, 6.398], [2.993, 2.303, 11.011], [8.477, 0.232, 11.986], [9.738, 0.863, 8.528], [8.512, 6.999, 14.197], [5.798, 6.813, 6.811], [8.981, 5.544, 10.041], [4.536, 1.378, 8.635], [9.944, 0.983, 6.928], [3.575, 8.362, 7.26], [6.327, 5.976, 12.201], [6.461, 5.6, 5.982], [2.796, 3.204, 13.621], [6.073, 9.755, 6.653], [4.734, 1.412, 12.752], [9.519, 5.755, 8.547], [6.605, 8.215, 6.501], [3.15, 3.108, 7.018], [6.627, 10.364, 8.069], [1.504, 2.949, 8.947], [10.481, 7.232, 6.656], [4.66, 1.424, 21.154], [9.979, 8.063, 19.13], [1.158, 8.145, 22.544], [1.156, 9.399, 20.961], [1.459, 0.112, 17.006], [6.407, 5.561, 21.444], [4.475, 2.221, 16.594], [1.16, 6.674, 21.156], [6.406, 4.186, 22.914], [8.154, 9.401, 20.961], [9.908, 5.562, 21.444], [4.66, 2.894, 22.546], [2.261, 8.528, 13.904], [1.074, 3.975, 18.775], [10.031, 1.28, 17.431], [1.368, 7.876, 16.983], [8.158, 6.677, 21.154], [6.615, 9.993, 16.038], [1.249, 2.56, 17.298], [1.161, 4.148, 20.964], [2.696, 8.02, 19.121], [6.272, 10.185, 19.141], [2.872, 6.567, 17.679], [1.039, 9.233, 18.718], [2.914, 1.397, 17.666], [2.91, 1.746, 22.972], [2.908, 4.187, 22.922], [9.765, 9.65, 17.085], [8.113, 4.047, 18.832], [9.903, 1.748, 22.971], [2.91, 6.998, 22.972], [6.374, 2.861, 18.359], [9.827, 5.307, 19.282], [6.204, 8.091, 16.267], [4.217, 5.033, 17.005], [6.407, 9.438, 22.919], [8.158, 1.429, 21.145], [4.658, 6.676, 21.152], [2.805, 0.094, 19.325], [9.906, 0.311, 21.445], [4.753, 4.1, 18.778], [6.407, 6.995, 22.971], [9.908, 6.997, 22.97], [4.664, 9.4, 20.959], [4.655, 4.149, 20.963], [2.908, 0.312, 21.444], [4.798, 7.624, 17.713], [9.768, 2.838, 18.81], [1.157, 1.424, 21.161], [4.387, 9.166, 18.943], [4.66, 8.145, 22.544], [10.138, 0.183, 19.35], [2.908, 9.438, 22.913], [8.158, 2.895, 22.54], [6.178, 0.932, 17.344], [6.41, 5.234, 19.338], [8.158, 4.153, 20.958], [6.412, 1.744, 22.968], [8.157, 8.146, 22.545], [9.906, 4.189, 22.915], [6.41, 0.309, 21.443], [2.962, 5.379, 19.309], [3.1, 2.874, 19.014], [8.397, 9.433, 18.728], [8.438, 3.855, 15.202], [7.682, 7.862, 17.716], [1.158, 2.897, 22.548], [4.376, 10.396, 17.395], [2.909, 5.559, 21.448], [9.903, 9.439, 22.916], [1.201, 5.36, 17.333], [4.592, 7.918, 15.048], [9.114, 2.184, 15.928], [6.585, 3.54, 14.886], [9.756, 6.738, 17.417], [8.499, 4.817, 16.967], [0.559, 4.754, 12.868], [4.539, 3.819, 15.211], [0.756, 9.181, 15.357], [9.878, 3.15, 13.65], [8.08, 0.835, 17.963], [9.797, 0.441, 13.04]]}, "structure_after_r2SCAN": {"cell_angstrom": [10.5, 10.5, 28.0], "elements": "O O O O O O O O O O Si O O Si O Si O Si Si Si O O Si O Si Si O O O O O O O O O Si Si Si Si O O O O Si Si Si Si O O O O O O Si O Si Si Si O Si Si O O O Si O O O O O O O O O Hf O O Hf O O O O Hf Hf O Hf Hf O O O O O O O Hf Hf Hf O O O Hf O O O O Hf O O O O O Hf Hf O O O O Hf O O O Hf Hf O O Hf Hf O O O Hf O Hf O O Hf Hf O Hf O Hf O O O O O Y O Y Y Y O O O", "tags": "1111110101100110011011001100011111101000000011001010110101000101010000002122121222221111211211111221122111122212122222112121221122222111112122111111111111", "positions_angstrom": [[9.257, 5.823, 13.786], [3.937, 6.551, 13.073], [9.143, 10.001, 10.734], [1.141, 0.5, 10.154], [10.167, 5.199, 11.025], [7.192, 7.1, 14.899], [4.453, 9.65, 6.79], [8.535, 1.946, 11.59], [8.537, 1.467, 6.341], [8.309, 6.974, 10.382], [4.833, 5.697, 11.992], [7.376, 3.233, 5.028], [0.946, 4.693, 7.03], [3.76, 2.773, 12.351], [5.572, 0.152, 10.595], [6.876, 3.673, 8.952], [5.668, 2.308, 6.553], [5.458, 0.098, 12.219], [1.586, 2.07, 10.316], [7.638, 4.477, 6.069], [7.687, 4.52, 10.043], [6.963, 2.1, 9.387], [7.037, 1.801, 5.813], [3.736, 7.984, 8.849], [9.869, 2.191, 12.481], [10.278, 10.257, 9.578], [4.227, 7.091, 6.442], [0.634, 2.072, 6.622], [2.06, 8.692, 6.923], [8.04, 8.035, 12.638], [4.76, 4.087, 12.174], [4.254, 6.073, 10.528], [7.065, 10.518, 12.61], [0.616, 2.641, 11.522], [9.66, 8.108, 14.835], [10.15, 5.696, 7.054], [7.178, 7.34, 11.447], [1.544, 3.213, 7.359], [5.978, 0.838, 9.2], [6.539, 0.26, 5.436], [0.088, 8.867, 8.756], [5.784, 6.479, 8.419], [7.687, 3.846, 7.567], [4.573, 2.698, 7.679], [3.776, 8.19, 13.68], [4.942, 7.198, 9.596], [0.469, 8.68, 7.174], [9.09, 5.178, 5.928], [5.986, 8.035, 10.542], [5.279, 3.87, 8.594], [4.698, 9.27, 12.775], [10.352, 9.984, 6.398], [3.046, 2.332, 10.954], [8.513, 0.343, 11.993], [9.738, 0.863, 8.528], [8.535, 7.302, 14.042], [5.798, 6.813, 6.811], [8.968, 5.555, 10.029], [4.536, 1.378, 8.635], [9.944, 0.983, 6.928], [3.575, 8.362, 7.26], [6.397, 6.082, 12.13], [6.461, 5.6, 5.982], [2.754, 3.408, 13.459], [6.073, 9.755, 6.653], [4.705, 1.476, 12.742], [9.519, 5.755, 8.547], [6.605, 8.215, 6.501], [3.15, 3.108, 7.018], [6.627, 10.364, 8.069], [1.504, 2.949, 8.947], [10.481, 7.232, 6.656], [4.672, 1.896, 20.887], [10.003, 8.513, 18.888], [1.17, 8.617, 22.277], [1.168, 9.871, 20.694], [1.468, 0.555, 16.69], [6.419, 6.033, 21.176], [4.482, 2.673, 16.354], [1.172, 7.146, 20.889], [6.418, 4.658, 22.647], [8.166, 9.873, 20.694], [9.92, 6.034, 21.177], [4.672, 3.366, 22.278], [2.239, 8.602, 13.703], [1.091, 4.415, 18.512], [10.024, 1.704, 17.177], [1.367, 8.31, 16.737], [8.169, 7.149, 20.887], [6.563, 10.303, 15.805], [1.227, 3.006, 17.02], [1.173, 4.62, 20.697], [2.711, 8.487, 18.835], [6.275, 10.632, 18.872], [2.935, 7.042, 17.403], [1.057, 9.684, 18.453], [2.907, 1.848, 17.397], [2.922, 2.218, 22.704], [2.92, 4.659, 22.655], [9.778, 10.072, 16.822], [8.114, 4.458, 18.588], [9.915, 2.22, 22.704], [2.922, 7.47, 22.705], [6.389, 3.272, 18.119], [9.858, 5.74, 19.014], [6.237, 8.409, 16.121], [4.267, 5.487, 16.774], [6.419, 9.91, 22.652], [8.17, 1.901, 20.878], [4.67, 7.148, 20.885], [2.79, 0.566, 19.053], [9.918, 0.783, 21.178], [4.768, 4.544, 18.542], [6.419, 7.467, 22.704], [9.92, 7.469, 22.703], [4.676, 9.872, 20.692], [4.667, 4.621, 20.696], [2.92, 0.784, 21.177], [4.911, 8.038, 17.638], [9.769, 3.268, 18.547], [1.169, 1.896, 20.894], [4.397, 9.636, 18.701], [4.672, 8.617, 22.276], [10.147, 0.636, 19.072], [2.92, 9.91, 22.646], [8.17, 3.367, 22.273], [6.188, 1.34, 17.073], [6.424, 5.667, 19.067], [8.17, 4.625, 20.691], [6.424, 2.216, 22.701], [8.169, 8.618, 22.278], [9.918, 4.661, 22.648], [6.422, 0.781, 21.176], [3.001, 5.855, 19.038], [3.079, 3.336, 18.734], [8.411, 9.85, 18.485], [8.372, 4.242, 15.01], [7.731, 8.249, 17.478], [1.17, 3.369, 22.281], [4.364, 10.842, 17.13], [2.921, 6.031, 21.181], [9.915, 9.911, 22.649], [1.269, 5.79, 17.068], [4.399, 8.018, 15.14], [8.983, 2.564, 15.722], [6.526, 3.947, 14.666], [9.806, 7.143, 17.21], [8.501, 5.237, 16.727], [0.622, 4.927, 12.806], [4.505, 4.287, 15.005], [0.732, 9.564, 15.11], [9.849, 3.394, 13.515], [8.076, 1.222, 17.708], [9.825, 0.61, 13.058]]}, "run_times": ["melt and quench of 2 cells with the learned potential PET-MAD, 64 runs (154 atoms): 2,004 to 4,438 s each on 4 vCPUs (AMD EPYC, Intel Xeon).", "r²SCAN relaxation, 128 runs (154 atoms): 98 to 738 s each on 16 vCPUs (AMD EPYC, Intel Xeon).", "HSE06 single point, 4 runs (154 atoms): 364 to 607 s each on 16 vCPUs (AMD EPYC)."]}